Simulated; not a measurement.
{"formula": "Fr2RbSbBr6", "space_group": "Fm-3m", "property": "refractive index and optical absorption", "method": {"name": "r²SCAN+rVV10 by independent particles, moved to HSE06's gap, without excitons, local fields, phonons or spin–orbit coupling", "program": "dft", "known_error": "In our tests on 54 crystals with direct gaps over 1.2 eV, it missed the refractive index measured below the gap by 3% on average, while Abbe numbers were about a quarter too high, and absorption near the edge was often only half the measured."}, "notes": ["The onsets share the error of HSE06's gap. In our tests on 31 oxides and halides of Zn, Cd, Ga, In, Ge, Sn or Sb, HSE06's gap was nearly always narrower than the measured one, by 0.55 eV on average.", "The remaining notes are on the crystal's structure and ground state.", "Nearly all the compounds of Fr from which the hull is built are copies of like elements' compounds, so a missing competing phase is likelier than usual.", "The gap of a halide in r²SCAN+rVV10 is typically 25 to 35% too narrow, by our tests.", "With spin–orbit coupling a gap in r²SCAN+rVV10 is usually too narrow, so it needn't be nearer the real one than the gap without."], "caution": "Some of these results are doubtful; see the notes after them.", "values": {"refractive_index_at_long_wavelengths": 1.89, "electronic_permittivity": 3.56, "refractive_index_at_589_nm": 1.97, "abbe_number": 14, "onset_of_direct_absorption_at_1_per_μm_eV": 3.57, "onset_above_band_gap_eV": 0.0, "onset_of_direct_absorption_at_10_per_μm_eV": 3.77, "direct_absorption_at_589_nm_per_μm": 0, "efficiency_of_an_ideal_solar_cell_0.5_μm_thick_by_direct_absorption_percent": 1.0}, "structure": {"cell": {"a": 11.899}, "sites": [["Fr", "8c", 0.25, 0.25, 0.25], ["Rb", "4a", 0, 0, 0], ["Sb", "4b", 0.5, 0.5, 0.5], ["Br", "24e", 0.2663, 0, 0]], "relaxed_in": "r²SCAN+rVV10", "starting_structure": "a guess, made by putting other elements into another crystal's structure, with its cell estimated from like compounds, by learned potentials and a fit to DFT's volumes"}, "ground_state": {"method": "r²SCAN+rVV10", "program": "dft", "energy_above_hull_meV_per_atom": 55, "magnetic_order": "none"}, "notes_on_the_results": {"notes": ["Every transition is moved up by 0.45 eV, which makes the least direct gap 3.57 eV, as in HSE06. That is also its band gap.", "The transition across r²SCAN+rVV10's least direct gap, at L, is allowed: its Kane energy 2|p|²/m is 1.92 eV, as a mean over polarisations.", "Up to 11 eV, the mean ε₂, smoothed by 0.1 eV, has peaks of 5.0 at 4.3 eV, 7.5 at 6.1 eV, 4.5 at 8.2 eV and 2.6 at 10.2 eV.", "Spin–orbit coupling, which is left out, narrows the least direct gap by 0.14 eV, and may move the onsets by as much."]}, "run_times": {"this_property": ["HSE06 single point with band energies (10 atoms, 16 k-points, bands at 2 k-points): 13 s on 16 vCPUs (Intel Xeon).", "r²SCAN+rVV10 single point with independent-particle optics, 2 runs (10 atoms, 4×4×4 k-mesh): 47 s (1 k-point for the optics, 28 empty bands) and 5.1 min (70 empty bands, k·p interpolation between the k-points) on 4 vCPUs (Intel Xeon).", "Together these used 27 vCPU-minutes."]}}